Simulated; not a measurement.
{"formula": "RbDy2CuSeS3", "space_group": "Cmcm", "property": "band gap", "method": {"name": "HSE06, without phonons or spin–orbit coupling", "program": "our DFT code", "known_error": "In our tests on 80 compounds of Cu or Ag, HSE06 missed the measured gap by 0.35 eV on average, and was usually too narrow."}, "notes": ["Real 4f levels can lie within the gap, and absorb light below it.", "Coordinates of k are in the reciprocal axes of the conventional cell.", "The remaining notes are on the crystal's structure and ground state.", "Dy is calculated as trivalent, with its 4f electrons held in the core, so their moment and levels are left out. Its PAW file is pslibrary's, regenerated with an added f projector that was set by agreement with VASP."], "structure": {"cell": {"a": 4.009, "b": 13.814, "c": 13.879}, "sites": [["Rb", "4c", 0, 0.1165, 0.25], ["Dy", "8f", 0, 0.3661, 0.0583], ["Cu", "4c", 0, 0.8318, 0.25], ["Se", "4c", 0, 0.4316, 0.25], ["S", "4a", 0, 0, 0], ["S", "8f", 0, 0.2572, 0.6077]], "relaxed_in": "r²SCAN", "starting_structure": "a calculated one from the Open Quantum Materials Database"}, "values": {"band_gap_eV": 1.72, "gap_type": "indirect", "valence_top_at": "Γ", "conduction_bottom_at": "zone-boundary point k = (0, 1, 0)", "least_direct_gap_eV": 1.85, "least_direct_gap_at": "zone-boundary point k = (0, 1, 0)"}, "ground_state": {"method": "r²SCAN", "program": "our DFT code", "energy_above_hull_meV_per_atom": 7, "band_gap_eV": 1.06, "magnetic_order_without_4f_moments": "none"}, "run_times": {"this_property": ["Our DFT code, HSE06 single point with band energies (16 atoms, 40 k-points, bands at 2 k-points): 2.9 min on 32 vCPUs (Intel Xeon)."]}}